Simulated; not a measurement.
{"formula": "CoGa", "space_group": "P2_1", "property": "orbital make-up of the electronic states", "method": {"name": "r²SCAN, with Löwdin's projections of the states", "program": "our DFT code", "known_error": "In our tests on 61 crystals, our DFT code and VASP agreed within 0.05 eV on a centre and 1 point on a share nine times in ten, but another choice of orbitals often changes a share by 10 to 60% of itself, and typically moves a centre by 0.1 eV, or by 0.3 for an early metal's d and 0.7 for a metal's p."}, "notes": ["Our DFT code projects the states on free atoms' orbitals, made orthogonal by Löwdin's method, and our own script averages over energy, so counts and shares are approximate.", "A shell's centre is the mean energy of the middle 80% of its filled states, over all its element's atoms, and its marks are the means around their 10% and 90% points. Its count includes its share of the bonds, so a formally empty shell has one too.", "Energies are from the Fermi level, and states are counted down to −12 eV, or −17 for Ga 4s and Ga 4p. A shell may have gaps between its marks, so its centre is a mean and needn't be a level. Weight in a distant band can pull a mark far out, and the centre too.", "Densities of states are of both spins, and are converged to about 5%, except beside narrow peaks and in dips. Those at the Fermi level are averaged over about 0.1 eV, so beside a steep edge they take in its tail.", "The rest of the states lies in shells that aren't named, such as most elements' outer s, or in no orbital, as between the atoms. Most metals' empty p shells aren't projected on, so their neighbours' counts and shares take in part of that weight.", "The remaining notes are on the crystal's structure and ground state.", "r²SCAN puts the magnetic metals Cr, Fe and Co too low in energy beside many of their compounds, so one that has been made can seem unstable, most of all where that element is among its competing phases.", "r²SCAN can give a metal moments that are too large, or that the real one lacks, and can choose the wrong order."], "caution": "The crystal's structure or ground state is in some doubt; see the notes after the results.", "values": {"filled_shells": {"Co 3d": {"electrons_per_atom": 7.9, "centre_eV": -1.92, "lower_mark_eV": -3.7, "upper_mark_eV": -0.6}, "Ga 4s": {"electrons_per_atom": 1.1, "centre_eV": -6.99, "lower_mark_eV": -10.4, "upper_mark_eV": -2.4}, "Ga 4p": {"electrons_per_atom": 2.3, "centre_eV": -4.13, "lower_mark_eV": -8.8, "upper_mark_eV": -1.1}}, "states_at_the_fermi_level_per_eV_per_atom": 0.55, "mean_states_per_eV_per_atom_in_ranges_from_the_fermi_level": {"−1.5 to 0 eV": 1.16, "−0.3 to 0 eV": 0.46, "0 to 0.3 eV": 0.54, "0 to 1.5 eV": 0.45}, "shares_at_the_fermi_level_percent": {"Co 3d": 75, "Ga 4p": 17, "Ga 4s": 4, "the rest": 4}, "states_at_the_fermi_level_per_eV_per_atom_of_its_element": {"Co 3d": 0.83, "Ga 4s": 0.042, "Ga 4p": 0.19}}, "structure": {"cell": {"a": 4.64, "b": 4.567, "c": 4.661, "beta": 90.84}, "sites": [["Co", "2a", 0.094, 0, 0.3757], ["Co", "2a", 0.3859, 0.2157, 0.8532], ["Ga", "2a", 0.101, 0.521, 0.1427], ["Ga", "2a", 0.4199, 0.7049, 0.6583]], "relaxed_in": "r²SCAN", "starting_structure": "a calculated one from the Alexandria database"}, "ground_state": {"method": "r²SCAN", "program": "our DFT code", "energy_above_hull_meV_per_atom": 84, "magnetic_order": "antiferromagnetic", "kind_of_order_is_decided_in_this_method": false}, "notes_on_the_results": {"notes": ["Within 1.5 eV of the Fermi level the density of states, per eV and atom and averaged over about 0.1 eV, is highest (1.67) at −0.95 eV. Within 1.5 eV of the Fermi level it is lowest (0.25) at the upper end of that range.", "The remaining notes are on the crystal's structure and ground state.", "The crystal's relaxation began in space group P2_13 with 8 atoms in the primitive cell, and didn't keep that symmetry.", "The crystal lies 84 meV per atom above another structure of this formula, a measured one (COD 1540151) in space group Pm-3m.", "The magnetic order is undecided, since the lowest states are too close to rank with confidence.", "Against the structure on which the magnetic orders were first compared, the lowest one's relaxation strains the crystal by up to 1.6% and shifts atoms by up to 0.10 Å."]}, "run_times": {"this_property": ["Our DFT code, r²SCAN single point with density of states (16 atoms, 288 k-points, 1,500-point k-mesh for the density of states, spin-polarised): 7.4 min on 16 vCPUs (AMD EPYC)."]}}